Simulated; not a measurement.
{"formula": "CsRb2Bi2Cl9", "space_group": "P-3m1", "property": "electric field gradients and quadrupole couplings", "method": {"name": "r²SCAN+rVV10", "program": "dft", "known_error": "In our tests on 74 crystals, 83 quadrupole couplings of various elements lay typically 10% from the measured ones, and within 25% four times in five, though small ones can be far off."}, "notes": ["The gradients are for atoms at rest. Vzz is the tensor's principal value of largest size. A coupling is the size of eQVzz/h, for the isotope's tabulated quadrupole moment Q (Stone, IAEA, INDC(NDS)-0833, 2021, and for Bi arXiv:2503.19488). A site's number counts its element's sites in the structure's order. The gradients are calculated with harder PAW data than usual, which can change the gradients at elements other than Bi by about a tenth.", "Spin–orbit coupling is left out, which can move the gradients at and beside Bi. In our tests it moved some heavy elements' by next to nothing, and Bi's in Bi₂Se₃ by over half.", "The remaining notes are on the crystal's structure and ground state.", "Without spin–orbit coupling, the gap in r²SCAN+rVV10 of a compound of Pb, Bi or Po can be far wider than the real one, as it is in PbTe and Bi₂Te₃.", "With spin–orbit coupling a gap in r²SCAN+rVV10 is usually too narrow, so it needn't be nearer the real one than the gap without."], "values": {"sites": {"Cs": {"Vzz_1e21_V_per_m2": -0.33, "asymmetry": 0.0, "isotope": "133Cs", "quadrupole_coupling_size_MHz": 0.027, "highest_NQR_line_MHz": 0.006}, "Rb": {"Vzz_1e21_V_per_m2": 0.48, "asymmetry": 0.0, "isotope": "87Rb", "quadrupole_coupling_size_MHz": 1.55, "highest_NQR_line_MHz": 0.773}, "Bi": {"Vzz_1e21_V_per_m2": -4.7, "asymmetry": 0.0, "Vzz_axis": "along c", "isotope": "209Bi", "quadrupole_coupling_size_MHz": 48.0, "highest_NQR_line_MHz": 8.0}, "Cl1": {"Vzz_1e21_V_per_m2": 9.78, "asymmetry": 0.01, "isotope": "35Cl", "quadrupole_coupling_size_MHz": 19.3, "highest_NQR_line_MHz": 9.66}, "Cl2": {"Vzz_1e21_V_per_m2": 10.8, "asymmetry": 0.02, "isotope": "35Cl", "quadrupole_coupling_size_MHz": 21.3, "highest_NQR_line_MHz": 10.7}}}, "structure": {"cell": {"a": 7.484, "c": 9.303}, "sites": [["Cs", "1a", 0, 0, 0], ["Rb", "2d", "1/3", "2/3", 0.3477], ["Bi", "2d", "1/3", "2/3", 0.8065], ["Cl", "3e", 0.5, 0, 0], ["Cl", "6i", 0.166, 0.834, 0.6563]], "relaxed_in": "r²SCAN+rVV10", "starting_structure": "a calculated one, made by putting other elements into a structure from the Materials Project or the Crystallography Open Database and relaxing it with the learned potential PET-OMat"}, "ground_state": {"method": "r²SCAN+rVV10", "program": "dft", "energy_above_hull_meV_per_atom": 26, "magnetic_order": "none"}, "notes_on_the_results": {"notes": ["By Löwdin's projections, Bi's p orbital along the axis of Vzz holds 0.65 electrons, and the two across it 0.62 each on average. These counts move charge from anions to cations, so they compare only between sites with like neighbours, and to about 0.03 electron. In our tests an imbalance of under 0.2 electron followed the gradient poorly.", "The remaining notes are on the crystal's structure and ground state.", "The crystal's relaxation began in space group P321 with 14 atoms in the primitive cell, and ended within 0.03 Å of the higher symmetry of space group P-3m1."]}, "run_times": {"this_property": ["r²SCAN+rVV10 single point with electric field gradients (14 atoms, 100 k-points, 800 eV cutoff): 81 s on 4 vCPUs (Intel Xeon).", "r²SCAN+rVV10 single point (14 atoms, 100 k-points): 28 s on 4 vCPUs (Intel Xeon).", "Together these used 7.3 vCPU-minutes."]}}